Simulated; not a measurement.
{"formula": "HfPd7Sb2", "space_group": "I4/mmm", "property": "Mössbauer parameters", "of": {"nucleus": "121Sb"}, "method": {"name": "r²SCAN", "program": "dft", "known_error": "In our tests its isomer shifts missed 16 measured ones by 0.5 mm/s on average, and its quadrupole couplings missed 83 measured ones of various elements, three of them Sb's, by 10% in the median."}, "notes": ["The parameters are for atoms at rest. Velocities are for the γ ray of 37.13 keV. The coupling is eQVzz, for the ground level's tabulated quadrupole moment Q of −543 mb (Stone, IAEA, INDC(NDS)-0833, 2021).", "The isomer shift is against InSb, from the density at the nucleus by a straight line that is fitted to the measured shifts of 16 sites. In our tests that line put InSb itself at +0.47 mm/s, and not at zero. How well it ranks similar crystals hasn't been tested.", "Spin–orbit coupling is left out, which can move the gradients at and beside Hf and Sb. In our tests it moved some heavy elements' by next to nothing, and Bi's in Bi₂Se₃ by over half."], "structure": {"cell": {"a": 4.008, "c": 22.281}, "sites": [["Hf", "2a", 0, 0, 0], ["Pd", "2b", 0, 0, 0.5], ["Pd", "4d", 0, 0.5, 0.25], ["Pd", "8g", 0, 0.5, 0.088], ["Sb", "4e", 0, 0, 0.3313]], "relaxed_in": "r²SCAN", "starting_structure": "a calculated one from the Alexandria database"}, "values": {"sites": {"Sb": {"isomer_shift_mm_per_s": 1.28, "quadrupole_coupling_mm_per_s": 2.65, "Vzz_1e21_V_per_m2": -6.05, "asymmetry": 0, "Vzz_axis": "along c"}}}, "ground_state": {"method": "r²SCAN", "program": "dft", "energy_above_hull_meV_per_atom": 30, "magnetic_order": "none"}, "notes_on_the_results": {"notes": ["By Löwdin's projections, Sb's valence shell holds 1.59 s and 3.40 p electrons, of which the p orbital along the axis of Vzz holds 1.17 electrons, and the two across it 1.11 each on average. These counts move charge from anions to cations, so they compare only between sites with like neighbours, and to about 0.03 electron. In our tests an imbalance of under 0.2 electron followed the gradient poorly. In a few test crystals an s electron was worth about −19 mm/s of shift, and a p electron +1."]}, "run_times": {"this_property": ["r²SCAN single point with electric field gradients (10 atoms, 2,304 k-points): 22 s on 16 vCPUs (AMD EPYC).", "r²SCAN single point with electric field gradients (10 atoms, 1,024 k-points): 37 s on 4 vCPUs (AMD EPYC).", "r²SCAN single point (10 atoms, 576 k-points): 39 s on 4 vCPUs (AMD EPYC).", "Together these used 11 vCPU-minutes."]}}